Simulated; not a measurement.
{"formula": "Ca3Zr2TaN6", "space_group": "C2/m", "property": "optical response and colour of a metal", "method": {"name": "r²SCAN", "program": "dft", "known_error": "In our tests on 21 metals, its reflectance near 633 nm missed the measured one by 4 percentage points in the median, but by 19 to 28 in copper, TiN and AuAl₂, and in an earlier test by 38 in VN."}, "notes": ["The spectrum is that of independent particles, without local fields or spin–orbit coupling. The free electrons' damping isn't calculated, but taken as 0.1 eV. The transitions between bands are smeared by 0.1 eV, and their lifetimes, which would smooth peaks and dips, are left out.", "A reflectance is a flat surface's at normal incidence, and the colour is that of its mirror reflection in daylight. They and ε are means over polarisations. The film is free-standing and has that mean ε, and the sunlight is AM1.5G. The sphere is far smaller than the wavelength, and a value for a range is a mean over photon energy.", "The lowest plasmon is taken as the first energy at which ε₁ rises through zero with an ε₂ under 2, or under 5 if that zero is sharp. The strongest peak of energy loss can lie far higher."], "values": {"unscreened_plasma_energy_of_free_electrons_eV": 3.69, "least_unscreened_plasma_energy_over_polarisations_eV": 3.58, "polarisation_of_plasmon_and_onset": "none, as they are those of the mean ε", "lowest_plasmon_eV": 1.39, "interband_onset_eV": null, "width_of_clear_window_above_plasmon_eV": 1.13, "reflectance_percent": {"450 nm": 29, "550 nm": 20, "633 nm": 14, "650 nm": 13}, "permittivity_at_633_nm": {"ε1": 4.8, "ε2": 0.27}, "interband_ε2": {"0.5 eV": 2.6, "0.75 eV": 0.86, "1 eV": 0.43, "1.25 eV": 0.21, "1.5 eV": 0.09, "2 eV": 0.1, "3 eV": 7.2, "5 eV": 3.5}, "colour_CIELAB": {"L*": 51, "a*": -2, "b*": -16, "C*": 16}, "sunlight_absorbed_by_an_opaque_piece_percent": 63, "daylight_through_a_10_nm_film_percent": 86, "width_of_hyperbolic_range_eV": 0.0, "absorption_of_a_small_sphere_in_water_um2_per_um3": {"400 to 700 nm": 3.2, "700 to 1350 nm": 21}, "mean_interband_ε2_from_800_to_2500_nm": 0.62}, "structure": {"cell": {"a": 5.644, "b": 9.773, "c": 5.879, "beta": 108.7}, "sites": [["Ca", "2a", 0, 0, 0], ["Ca", "4g", 0, 0.3331, 0], ["Zr", "4h", 0, 0.1666, 0.5], ["Ta", "2d", 0, 0.5, 0.5], ["N", "4i", 0.2495, 0, 0.7129], ["N", "8j", 0.2317, 0.3393, 0.7131]], "relaxed_in": "r²SCAN", "starting_structure": "a calculated one from the Alexandria database"}, "ground_state": {"method": "r²SCAN", "program": "dft", "energy_above_hull_meV_per_atom": 0, "magnetic_order": "none"}, "notes_on_the_results": {"notes": ["The free electrons' plasma energy is 3.69 eV (3.8 nearly perpendicular to the bc plane, 3.7 along b and 3.6 at 3° from c). With the transitions between bands, the lowest plasmon lies at 1.39 eV, where the mean ε₁ rises through zero and ε₂, with the free electrons' part, is 0.63.", "Up to 8 eV, the mean ε₂ of the transitions between bands has a local peak of 8.5 at 3.5 eV. It is already over 1 at 0.3 eV, the lowest energy that is looked at, so no onset is given. But it falls under 1 higher up. Counting only energies below 5 eV, it stays there longest from 0.71 eV, and that stretch ends at 2.52 eV. It stays under 1 from the plasmon up to 2.52 eV, which is a clear window of 1.13 eV.", "At 633 nm, depending on the polarisation, the reflectance runs from 11 to 16%, a contrast of 5 points.", "Between 0.5 and 5 eV, a small sphere of it in water absorbs with its most prominent peak at 1.18 eV, where its cross-section for each volume is 107 μm² per μm³ and ε is −3.7 + 0.91i for the polarisation that absorbs most. The sphere's plasmon needs ε₁ near −3.5 and a small ε₂.", "From 1.37 eV to 1.44 eV, ε₁ is negative for one polarisation and positive for another. But to count as hyperbolic it has to be larger in size than ε₂ in both, and no such range is 0.05 eV wide. Within that stretch it comes nearest at 1.41 eV, where ε is −0.34 + 0.52i nearly perpendicular to the ab plane and 0.52 + 0.63i at 4° from a.", "The remaining notes are on the crystal's structure and ground state.", "The ground state's Fermi level lies about 1.1 eV above a gap of about 0.7 eV, with 1 electron between them for every 12 atoms."]}, "run_times": {"this_property": ["r²SCAN single point with independent-particle optics (12 atoms, 448 k-points, 130 bands, k·p interpolation between the k-points): 55 s on 16 vCPUs (AMD EPYC)."]}}